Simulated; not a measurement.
{"film": "amorphous Al₂O₃", "guest": "Mg", "charge": "+2", "method": "Plane-wave PAW DFT in our DFT code, at Γ, in fixed periodic cells with one added atom of the guest. Many starts were proposed by a learned potential, and r²SCAN found every structure here, with a cutoff of 330 eV, coarse grids and a held total spin. Energies are single points at those structures, with a free spin and the program's search for lower electronic states, in r²SCAN, r²SCAN+rVV10 and PBEsol at 570 eV, and in HSE06 and DD-PBE0 at 510 eV. (The cutoffs are smooth, and the program's warnings quote their upper ends, 10% higher.) Another method may prefer another site, spin or path than r²SCAN's. DD-PBE0 is PBE0 with 1/ε∞ of exact exchange, here 0.36. A full shell with a wide gap was tested for a magnetic state only in r²SCAN. There is no spin–orbit coupling, and no thermal or zero-point term. A cell's highest filled and lowest empty Kohn–Sham levels are given where they lie at the guest, shifted for its images, which can put them outside the gap.", "cells": "The film is modelled by 6 periodic cells, with no surface, which were chosen from 8 for a low energy and a wide gap. First the learned potential PET-MAD-S 1.6 quenched them from the melt at a median rate of about 60 K/ps, with springs to keep hot anions from pairing. r²SCAN, in an earlier build of our DFT code, then aged each by keeping whichever of over 100 local disturbances lowered it, and r²SCAN+rVV10 relaxed it to zero stress. This record uses 4 of them.", "check_against_measurements": "This film and charge haven't been checked. In the method's main check, which it missed, singly charged ions' barriers in SiO₂ and As₂Se₃ were about a quarter too low. Six looser comparisons were from 56% too low to 31% too high, and four disputed or doubtful measurements were missed by factors of 2 to 9.", "known_errors": "Cells' barriers scatter by a median 21% of their mean. A missed chain leaves a barrier too high, and a missed site too low. Searched twice as hard from another seed, 11 barriers under 2.8 eV moved by a mean of 7% (37% at worst). Higher ones are usually too high: 11 moved by a mean of 12% (39% at worst), mostly downwards. The RPA, at r²SCAN's structures, differed from 113 full shells' barriers by a mean of 4%, and VASP's r²SCAN from 14 barriers by 1%. In cells four times as large, 9 barriers at charge +1 moved by a mean of 1.4%, and 3 other saddles weren't found again. Real films have rarer and deeper traps, and other defects, than a few small cells do.", "film_alone": {"atoms_in_a_cell": {"Al": 44, "O": 66}, "density_g_per_cm3": 3.18, "r²SCAN_permittivity_at_Γ_as_a_median_of_three_cells": {"static": 7.99, "optical": 2.79}, "gap_at_Γ_eV": {"r²SCAN": 4.46, "r²SCAN+rVV10": 4.38, "PBEsol": 3.7, "HSE06": 5.53, "DD-PBE0": 7.41}}, "definitions": "A cell's barrier is the highest top on the lowest chain of hops found that takes the guest from its lowest site to a site at least 10 Å away, and counts from the lowest site. The search, in r²SCAN, pulled the guest from the low sites in many directions, ran elastic bands between some of them, converged the saddles that mattered, and relaxed to both sides of each. The other methods were run only at the first site and r²SCAN's one or two highest tops, so they can miss their own highest. It's that atom's own barrier, with no field and no other defect. The charge is the whole cell's, and the barrier has no correction for its images. The film's strain energy is that of its atoms as they stand, with the guest taken away, over the untouched film. Its lasting change compares the last site with the first, each emptied and relaxed. Two of the film's atoms count as bonded up to 0.33 Å over their covalent radii's sum, unless both are Si, Ge, B or P and they share two or more N, O or C neighbours. A bond is listed as broken or made only if their distance also changes by over 0.5 Å, and a metal's contacts with metals, Si or Ge aren't listed.", "this_charge's_mean_energy_over_the_stablest_at_mid-gap_eV": {"r²SCAN": 0.0, "HSE06": 0.0}, "mean_barrier_eV": {"r²SCAN": 3.38, "r²SCAN+rVV10": 3.37, "PBEsol": 3.11, "HSE06": 3.37, "DD-PBE0": 3.45}, "methods_spread_percent_of_r²SCAN's": 10, "methods_agree_on_the_cells'_order": true, "rates": {"about": "log₁₀ of the rate a second of such a move, from each method's mean barrier, with an assumed prefactor of 10¹³ a second, no field, and the film and the charge unchanged. An error of 0.2 eV is 1.5 powers of ten at 400 °C.", "100 °C": {"r²SCAN": -32.7, "r²SCAN+rVV10": -32.5, "PBEsol": -29.0, "HSE06": -32.5, "DD-PBE0": -33.6, "r²SCAN's_slowest_and_fastest_cells": [-41.5, -26.0]}, "400 °C": {"r²SCAN": -12.3, "r²SCAN+rVV10": -12.2, "PBEsol": -10.3, "HSE06": -12.2, "DD-PBE0": -12.8, "r²SCAN's_slowest_and_fastest_cells": [-17.2, -8.6]}}, "by_cell": {"cell 1": {"search": "6 paths that a learned potential proposed, 281 pulls and 16 bands met 78 sites and 27 converged saddles, in 8,209 force calls, of which the last 4,830 gained little or nothing.", "barrier_eV": {"r²SCAN": 2.89, "r²SCAN+rVV10": 2.89, "PBEsol": 2.67, "HSE06": 2.85, "DD-PBE0": 2.91, "r²SCAN in VASP 6.6.1": 2.88}, "r²SCAN": {"lowest_site": {"film's_bonds_changed": {"broken": {"Al–O": 4}, "made": {"Al–O": 2}}, "neighbours_Å": "O 1.98, O 2.10, O 2.12, O 2.31, O 2.31", "guest's_Bader_charge_e": 1.77, "cell's_moment_μB": 0, "film's_strain_energy_eV": 3.38, "atoms_within_3.6_Å_of_the_guest_xyz": "O 1.04 -1.62 0.45; O -1.75 0.17 -1.15; O 0.47 1.11 -1.75; O -1.75 -0.52 1.41; O 1.31 1.79 0.67; Al -2.80 0.34 0.18; Al 0.98 2.62 -0.88; Al -1.18 1.18 -2.43; O 2.99 0.11 -0.52; Al 2.50 -1.66 -0.68; O 1.86 -1.05 -2.32; O -0.69 3.17 -0.48; Al 0.34 -3.07 1.17; Al 2.21 0.72 -2.51; Al 3.12 1.30 0.80; Al -2.72 -2.10 0.87"}, "highest_top": {"distance_from_the_lowest_site_Å": 7.1, "film's_bonds_changed_since_then": {"broken": {"Al–O": 2}, "made": {"Al–O": 4}}, "neighbours_Å": "O 1.92, O 1.99, O 2.13, O 2.21, O 2.22, O 2.62", "guest's_Bader_charge_e": 1.75, "cell's_moment_μB": 0, "film's_strain_energy_eV": 4.39, "atoms_within_3.6_Å_of_the_guest_xyz": "O 0.06 -1.80 0.66; O -0.05 0.15 -1.98; O 1.07 1.84 -0.12; O 2.10 -0.29 -0.62; O -1.81 -1.05 -0.73; Al -1.92 0.60 -1.65; O -1.40 2.08 -0.75; Al 2.40 0.92 0.65; Al 1.36 1.33 -1.92; Al 1.51 -1.79 1.54; O 1.94 -0.10 2.02; Al -1.67 -2.20 0.79; Al 0.92 -1.28 -2.54; Al -2.72 1.98 0.45; Al 0.01 3.37 -0.77; O -1.67 -1.71 2.55; O -1.89 2.25 1.97; O -3.44 0.70 -0.51"}, "hops": [{"top_eV": 1.5, "neighbours_at_the_top_Å": "O 1.97, O 2.06, O 2.21, O 2.31, O 2.61", "next_site_eV": 1.18, "neighbours_there_Å": "O 2.08, O 2.12, O 2.13, O 2.13, O 2.28", "guest_moves_Å": 6.1, "film's_largest_move_Å": 0.9, "lesser_sites_passed": 3}, {"top_eV": 2.83, "neighbours_at_the_top_Å": "O 1.93, O 2.18, O 2.25, O 2.45, Al 2.49, O 2.55", "next_site_eV": 1.81, "neighbours_there_Å": "O 2.11, O 2.19, O 2.20, O 2.22, O 2.27, O 2.43, Al 2.56, Al 2.82", "guest_moves_Å": 4.1, "film's_largest_move_Å": 0.3, "lesser_sites_passed": 1}, {"top_eV": 2.63, "neighbours_at_the_top_Å": "O 1.87, O 2.01, O 2.07, O 2.21, O 2.41", "next_site_eV": 2.21, "neighbours_there_Å": "O 1.90, O 2.01, O 2.08, O 2.13, O 2.13, O 2.35, Al 2.50", "guest_moves_Å": 2.7, "film's_largest_move_Å": 2.0, "lesser_sites_passed": 2}, {"top_eV": 2.89, "neighbours_at_the_top_Å": "O 1.92, O 1.99, O 2.13, O 2.21, O 2.22, O 2.62", "next_site_eV": 0.39, "neighbours_there_Å": "O 2.06, O 2.10, O 2.11, O 2.19, O 2.30", "guest_moves_Å": 4.3, "film's_largest_move_Å": 2.0, "lesser_sites_passed": 1}, {"top_eV": 1.77, "neighbours_at_the_top_Å": "O 1.99, O 2.18, O 2.22, O 2.30, O 2.33", "next_site_eV": 1.64, "neighbours_there_Å": "O 2.06, O 2.07, O 2.09, O 2.11, O 2.26", "guest_moves_Å": 2.3, "film's_largest_move_Å": 0.5}], "film's_bonds_changed_at_the_end": {"broken": {"Al–O": 5}, "made": {"Al–O": 3}}, "lasting_change_in_the_film_eV": -0.15}}, "cell 2": {"search": "10 paths that a learned potential proposed, 522 pulls and 21 bands met 183 sites and 83 converged saddles, in 19,810 force calls, of which the last 5,197 gained little or nothing. It had gone on from a lower site that was found after it first ended.", "barrier_eV": {"r²SCAN": 3.56, "r²SCAN+rVV10": 3.56, "PBEsol": 3.36, "HSE06": 3.51, "DD-PBE0": 3.55}, "r²SCAN": {"lowest_site": {"film's_bonds_changed": {"broken": {"Al–O": 7}, "made": {"Al–O": 5}}, "neighbours_Å": "O 1.94, O 1.94, O 2.01, O 2.11, O 2.14", "guest's_Bader_charge_e": 1.75, "cell's_moment_μB": 0, "film's_strain_energy_eV": 2.18, "atoms_within_3.6_Å_of_the_guest_xyz": "O 0.46 1.36 1.30; O 1.47 -1.26 0.17; O 0.82 1.01 -1.53; O -1.57 -1.08 0.90; O -1.71 0.43 -1.20; Al -0.74 1.50 -2.27; Al -2.87 -0.01 0.25; Al -1.03 1.57 2.22; Al 0.79 -2.75 0.73; Al 2.11 1.89 1.19; Al 1.11 -0.49 -2.83; O -2.46 1.51 1.14; O -0.56 -3.13 -0.38; Al 3.12 -0.85 -0.23; Al -1.41 -1.47 2.61; O 2.73 -0.20 -2.01; O 0.12 -2.49 2.36; O -1.11 0.17 3.26; O 3.37 0.83 0.43; Al -2.28 -2.71 0.04; O 0.77 -2.28 -2.60; Al 2.53 1.88 -1.70"}, "highest_top": {"distance_from_the_lowest_site_Å": 6.3, "film's_bonds_changed_since_then": {"broken": {"Al–O": 7}, "made": {"Al–O": 7}}, "neighbours_Å": "O 1.85, O 1.92, O 1.99, O 2.00", "guest's_Bader_charge_e": 1.74, "cell's_moment_μB": 0, "film's_strain_energy_eV": 4.09, "atoms_within_3.6_Å_of_the_guest_xyz": "O -1.63 0.41 -0.77; O -0.33 0.10 1.89; O 0.43 -0.82 -1.76; O 1.88 -0.31 0.58; Al 2.13 -0.87 -1.15; Al -1.02 0.04 -2.47; Al -1.71 1.38 1.75; Al 1.43 0.59 2.37; O -1.22 2.56 0.59; O 1.37 -2.56 -0.35; Al -1.64 2.22 -1.11; Al 1.86 -2.04 1.42; O 1.42 2.66 -1.01; Al -0.05 -2.89 -1.42; O -0.76 1.81 -2.61; O 2.99 0.69 -1.43; Al -0.71 -1.40 3.01; O 2.18 2.03 1.70; Al 3.08 1.62 0.19; O 0.39 -2.65 2.24; O -1.83 -2.77 -1.18"}, "hops": [{"top_eV": 3.33, "neighbours_at_the_top_Å": "O 1.86, O 1.87, O 1.93", "next_site_eV": 0.36, "neighbours_there_Å": "O 1.96, O 1.99, O 2.00, O 2.15, O 2.18", "guest_moves_Å": 3.7, "film's_largest_move_Å": 1.9, "lesser_sites_passed": 3}, {"top_eV": 2.67, "neighbours_at_the_top_Å": "O 1.95, O 1.97, O 1.98, O 2.39", "next_site_eV": 2.21, "neighbours_there_Å": "O 2.01, O 2.03, O 2.04, O 2.06, O 2.12", "guest_moves_Å": 3.0, "film's_largest_move_Å": 1.1}, {"top_eV": 3.37, "neighbours_at_the_top_Å": "O 1.89, O 1.91, O 1.98, O 2.04, O 2.31", "next_site_eV": 1.77, "neighbours_there_Å": "O 1.87, O 1.87, O 1.88, O 1.93", "guest_moves_Å": 2.7, "film's_largest_move_Å": 1.0, "lesser_sites_passed": 1}, {"top_eV": 3.56, "neighbours_at_the_top_Å": "O 1.85, O 1.92, O 1.99, O 2.00", "next_site_eV": 3.03, "neighbours_there_Å": "O 1.92, O 2.00, O 2.08, O 2.09, O 2.29, O 2.39", "guest_moves_Å": 3.8, "film's_largest_move_Å": 0.9, "lesser_sites_passed": 1}, {"top_eV": 3.39, "neighbours_at_the_top_Å": "O 1.99, O 2.03, O 2.09, O 2.12, O 2.43", "next_site_eV": 0.36, "neighbours_there_Å": "O 1.96, O 1.99, O 2.00, O 2.15, O 2.18", "guest_moves_Å": 3.6, "film's_largest_move_Å": 0.8, "lesser_sites_passed": 3}, {"top_eV": 2.67, "neighbours_at_the_top_Å": "O 1.95, O 1.97, O 1.98, O 2.39", "next_site_eV": 2.21, "neighbours_there_Å": "O 2.01, O 2.03, O 2.04, O 2.06, O 2.12", "guest_moves_Å": 3.0, "film's_largest_move_Å": 1.1}], "film's_bonds_changed_at_the_end": {"broken": {"Al–O": 7}, "made": {"Al–O": 7}}, "lasting_change_in_the_film_eV": 0.0}}, "cell 3": {"search": "8 paths that a learned potential proposed, 1010 pulls and 43 bands met 241 sites and 84 converged saddles, in 32,291 force calls, of which the last 4,665 gained little or nothing. It had gone on from a lower site that was found after it first ended.", "barrier_eV": {"r²SCAN": 3.05, "r²SCAN+rVV10": 3.0, "PBEsol": 2.71, "HSE06": 3.11, "DD-PBE0": 3.29}, "r²SCAN": {"lowest_site": {"film's_bonds_changed": {"broken": {"Al–O": 14}, "made": {"Al–O": 12}}, "neighbours_Å": "O 1.87, O 1.96, O 2.02, O 2.03", "guest's_Bader_charge_e": 1.76, "cell's_moment_μB": 0, "film's_strain_energy_eV": 3.25, "atoms_within_3.6_Å_of_the_guest_xyz": "O 0.02 1.86 -0.23; O -1.42 -0.70 -1.16; O 1.40 -0.12 1.44; O 1.15 -0.68 -1.53; O -0.81 -1.21 2.35; Al -0.36 -0.97 -2.57; O -1.41 1.48 1.91; O 0.34 -2.74 0.65; Al 1.03 -1.76 1.97; Al -0.07 2.78 1.32; Al 1.46 2.63 -0.91; Al -2.94 -1.04 -0.45; Al 3.01 0.34 0.89; Al 0.82 -3.01 -1.00; O 2.92 1.51 -0.40; Al -1.02 0.32 3.19; O -0.47 0.76 -3.41; Al 2.30 -0.17 -2.74"}, "highest_top": {"distance_from_the_lowest_site_Å": 4.2, "film's_bonds_changed_since_then": {"broken": {"Al–O": 7}, "made": {"Al–O": 9}}, "neighbours_Å": "O 1.93, O 2.00, O 2.24, O 2.26, O 2.32, O 2.64", "guest's_Bader_charge_e": 1.76, "cell's_moment_μB": 0, "film's_strain_energy_eV": 4.39, "atoms_within_3.6_Å_of_the_guest_xyz": "O 0.62 0.91 1.58; O -1.61 -0.66 0.99; O 1.64 -0.16 -1.51; O -0.96 -0.98 -1.79; O -1.49 1.61 -0.73; O 1.29 -2.25 -0.47; Al -2.53 0.73 0.42; Al 0.68 -1.61 -2.16; Al -0.62 0.56 -2.80; Al -0.68 1.25 2.73; O 2.72 -1.04 1.14; O 2.20 2.21 -0.28; Al 2.05 1.57 -1.83; Al 1.76 2.28 1.45; Al 1.62 -2.51 1.24; Al 2.90 -1.32 -0.67; Al -1.64 -2.25 1.71; O 0.12 -2.60 2.17; O -2.21 1.71 1.93; O 0.63 1.78 -2.85"}, "hops": [{"top_eV": 2.58, "neighbours_at_the_top_Å": "O 1.94, O 1.95, O 2.08, O 2.14, O 2.33", "next_site_eV": 2.07, "neighbours_there_Å": "O 1.96, O 1.99, O 2.04, O 2.06, O 2.35", "guest_moves_Å": 3.6, "film's_largest_move_Å": 1.0, "lesser_sites_passed": 4}, {"top_eV": 3.05, "neighbours_at_the_top_Å": "O 1.93, O 2.00, O 2.24, O 2.26, O 2.32, O 2.64", "next_site_eV": 1.65, "neighbours_there_Å": "O 1.96, O 2.04, O 2.11, O 2.18, O 2.27, O 2.51", "guest_moves_Å": 0.7, "film's_largest_move_Å": 2.1}, {"top_eV": 2.04, "neighbours_at_the_top_Å": "O 1.86, O 2.00, O 2.18, O 2.24", "next_site_eV": 0.62, "neighbours_there_Å": "O 1.95, O 2.03, O 2.06, O 2.13, O 2.15, O 2.39", "guest_moves_Å": 2.9, "film's_largest_move_Å": 0.9, "lesser_sites_passed": 1}, {"top_eV": 2.65, "neighbours_at_the_top_Å": "O 1.80, O 1.88, O 1.92, O 2.28", "next_site_eV": 2.26, "neighbours_there_Å": "O 1.85, O 1.88, O 1.90, O 1.97", "guest_moves_Å": 2.1, "film's_largest_move_Å": 1.1}, {"top_eV": 3.03, "neighbours_at_the_top_Å": "O 1.89, O 1.91, O 2.04, O 2.32, O 2.34", "next_site_eV": 2.11, "neighbours_there_Å": "O 1.93, O 1.94, O 1.96, O 2.04, O 2.13, O 2.65", "guest_moves_Å": 2.4, "film's_largest_move_Å": 1.3}, {"top_eV": 3.01, "neighbours_at_the_top_Å": "O 1.89, O 1.90, O 2.00, O 2.05, O 2.56", "next_site_eV": 2.57, "neighbours_there_Å": "O 1.90, O 1.94, O 2.00, O 2.06, O 2.25, Al 2.48", "guest_moves_Å": 2.1, "film's_largest_move_Å": 1.2}], "film's_bonds_changed_at_the_end": {"broken": {"Al–O": 5}, "made": {"Al–O": 7}}, "lasting_change_in_the_film_eV": -0.72}}, "cell 4": {"search": "5 paths that a learned potential proposed, 924 pulls and 19 bands met 221 sites and 83 converged saddles, in 28,053 force calls, of which the last 9,318 gained little or nothing. It had gone on from a lower site that was found after it first ended.", "barrier_eV": {"r²SCAN+rVV10": 4.03, "PBEsol": 3.71, "HSE06": 4.0, "DD-PBE0": 4.06}, "r²SCAN": {"lowest_site": {"film's_bonds_changed": {"broken": {"Al–O": 16}, "made": {"Al–O": 18}}, "neighbours_Å": "O 1.90, O 1.97, O 2.02, O 2.14", "guest's_Bader_charge_e": 1.77, "cell's_moment_μB": 0, "film's_strain_energy_eV": 2.81, "atoms_within_3.6_Å_of_the_guest_xyz": "O -1.67 0.86 -0.32; O 1.84 -0.57 0.40; O -0.93 -1.47 -1.03; O 0.86 0.18 -1.95; Al -2.52 -0.42 -1.24; Al 2.34 -0.99 -1.26; Al -0.38 -0.92 -2.76; O -0.44 1.99 2.59; O 1.39 -2.50 -1.74; Al 3.04 0.07 1.49; Al 1.96 1.50 -2.35; Al -2.28 2.49 -0.55; Al -0.28 -3.19 -1.24; O -1.85 0.11 -2.93; O 2.35 1.63 2.01"}, "highest_top": {"distance_from_the_lowest_site_Å": 4.2, "film's_bonds_changed_since_then": {"broken": {"Al–O": 5}, "made": {"Al–O": 4}}, "neighbours_Å": "O 1.88, O 1.92, O 2.03, O 2.06, O 2.14", "guest's_Bader_charge_e": 1.75, "cell's_moment_μB": 0, "film's_strain_energy_eV": 5.94, "atoms_within_3.6_Å_of_the_guest_xyz": "O 1.71 0.03 -0.79; O -0.37 0.07 1.89; O -0.46 -0.13 -1.97; O -2.04 0.26 0.03; O -0.72 -1.99 0.36; Al -1.81 -1.03 1.47; Al 1.15 0.59 -2.45; Al -2.18 0.08 -1.78; Al -0.42 -1.89 -2.10; Al 2.79 -0.95 0.15; O 2.21 -1.15 1.82; O 0.44 2.22 -2.24; Al 0.82 -0.97 2.93; Al -2.72 1.89 0.26; Al -0.57 1.41 3.02; O -2.20 -1.79 -1.94; O 1.24 -1.52 -2.96; O -2.36 1.99 -1.83"}, "hops": [{"top_eV": 2.83, "neighbours_at_the_top_Å": "O 1.93, O 2.00, O 2.38, O 2.55", "next_site_eV": 2.64, "neighbours_there_Å": "O 2.04, O 2.10, O 2.16, O 2.17", "guest_moves_Å": 2.8, "film's_largest_move_Å": 1.1, "lesser_sites_passed": 1}, {"neighbours_at_the_top_Å": "O 1.88, O 1.92, O 2.03, O 2.06, O 2.14", "next_site_eV": 3.56, "neighbours_there_Å": "O 1.88, O 1.98, O 2.04, O 2.06, O 2.14", "guest_moves_Å": 2.2, "film's_largest_move_Å": 1.9, "lesser_sites_passed": 1}, {"top_eV": 4.01, "neighbours_at_the_top_Å": "O 1.88, O 1.94, O 2.06, O 2.36, O 2.60", "next_site_eV": 3.71, "neighbours_there_Å": "O 1.89, O 1.99, O 2.01, O 2.12, O 2.35, O 2.36, Al 2.52", "guest_moves_Å": 2.1, "film's_largest_move_Å": 0.6}, {"top_eV": 3.88, "top_is": "a site with next to no barrier beside it", "neighbours_at_the_top_Å": "O 1.90, O 1.92, O 1.96, O 2.02", "next_site_eV": 0.65, "neighbours_there_Å": "O 1.91, O 1.94, O 1.99, O 2.15", "guest_moves_Å": 4.5, "film's_largest_move_Å": 1.5, "lesser_sites_passed": 1}], "film's_bonds_changed_at_the_end": {"broken": {"Al–O": 6}, "made": {"Al–O": 5}}, "lasting_change_in_the_film_eV": 0.27}}}, "run_times": ["further relaxations at one charge, in r²SCAN at the searches' cutoff, in our DFT code, 4 runs (111 atoms): 452 to 902 s each on 8 vCPUs (AMD EPYC, Intel Xeon).", "a stretch of the search for hops, in r²SCAN at the searches' cutoff, in our DFT code, 11 runs (111 atoms): 1,949 to 7,314 s each on 8 vCPUs (AMD EPYC, Intel Xeon).", "searches for saddles and their ends with a learned potential, and not DFT, 12 runs (111 atoms): 235 to 596 s each on one shared H100.", "saddles from proposed paths, in r²SCAN at the searches' cutoff, in our DFT code, 3 runs (111 atoms): 454 to 1,542 s each on 8 vCPUs (AMD EPYC, Intel Xeon).", "bands that could complete a lower chain, in r²SCAN at the searches' cutoff, in our DFT code, 6 runs (111 atoms): 31 to 49 s each on one H100.", "single points in r²SCAN, with the search for lower states, in our DFT code, 19 runs (110 to 111 atoms): 35 to 305 s each on 8 vCPUs (AMD EPYC, AMD EPYC 9755, Intel Xeon).", "single points in r²SCAN, then r²SCAN+rVV10, then PBEsol, with the search for lower states, in our DFT code, 12 runs (111 atoms): 60 to 170 s each on 8 vCPUs (AMD EPYC 9755, Intel Xeon).", "single points in HSE06, then DD-PBE0, with the search for lower states, in our DFT code, 3 runs (111 atoms): 18 s each on one H200.", "relaxations of the film with the guest taken out, in r²SCAN at the searches' cutoff, in our DFT code, 7 runs (110 atoms): 85 to 433 s each on 4 vCPUs (AMD EPYC, AMD EPYC 9755, Intel Xeon).", "a stretch of the search for hops, in r²SCAN at the searches' cutoff, in our DFT code, 10 runs (111 atoms): 242 to 1,033 s each on one H100.", "saddles from proposed paths, in r²SCAN at the searches' cutoff, in our DFT code, 3 runs (111 atoms): 34 to 90 s each on one H100.", "single points in HSE06, then DD-PBE0, with the search for lower states, in our DFT code, 9 runs (111 atoms): 13 to 30 s each on one H100."]}